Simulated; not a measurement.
{"formula": "YNi2Al3", "space_group": "P6/mmm", "property": "phonon-limited electrical resistivity", "method": {"name": "Harmonic phonons and their coupling to the electrons by linear response in r²SCAN, without spin–orbit coupling, and then the Boltzmann equation, whose result our own script scales to the converged plasma energy", "program": "dft", "known_error": "In our tests it gave 0.35 to 1.6 times the measured resistivities of 37 compounds, and typically 0.85 times."}, "notes": ["The mesh of phonons stands for a supercell 12 Å wide. The electrons' smearing of 0.4 eV, with which the phonons were calculated, can hide a weak charge-density wave. For the sums over the Fermi surface, the phonons and their coupling were interpolated onto a much denser mesh.", "The resistivity that is given without an axis is the inverse of the conductivity's mean over directions, the mean free path is a mean too, and the plasma energy a root mean square.", "In our tests on 20 superconductors, λ in r²SCAN was typically 1.5 times the value inferred from experiment."], "caution": "Some of these results are doubtful; see the notes after them.", "values": {"resistivity_300K_microohm_cm": 15, "resistivity_by_axis_300K_microohm_cm": {"a": 20, "c": 9.5}, "resistivity_rise_300K_percent_per_K": 0.38, "resistivity_77K_microohm_cm": 1.8, "resistivity_of_8nm_wire_along_best_of_three_axes_300K_microohm_cm": 19, "current_weighted_mean_free_path_300K_nm": 13, "drude_lifetime_300K_fs": 21, "electronic_thermal_conductivity_by_wiedemann_franz_300K_W_per_m_K": 50, "plasma_energy_eV": 4.0, "plasma_energy_by_axis_eV": {"a": 3.6, "c": 4.7}, "root_mean_square_fermi_speed_1e6_m_per_s": 0.5, "states_of_both_spins_at_fermi_level_per_eV_per_atom": 0.39, "electron_phonon_coupling_lambda": 0.23, "transport_electron_phonon_coupling": 0.23, "phonon_energy_below_which_half_of_the_transport_coupling_lies_meV": 21, "phonon_energy_below_which_half_of_the_resistivity_at_77K_lies_meV": 17}, "structure": {"cell": {"a": 8.975, "c": 4.047}, "sites": [["Y", "1a", 0, 0, 0], ["Y", "2d", "1/3", "2/3", 0.5], ["Ni", "6l", 0.1809, 0.3618, 0], ["Al", "3f", 0.5, 0, 0], ["Al", "6k", 0.2971, 0, 0.5]], "relaxed_in": "r²SCAN", "starting_structure": "a calculated one from the Materials Project"}, "ground_state": {"method": "r²SCAN", "program": "dft", "energy_above_hull_meV_per_atom": 0, "magnetic_order": "none"}, "notes_on_the_results": {"notes": ["In μΩ cm, the resistivity is 1207 times the transport coupling, λ_tr, over the square of the plasma energy in eV, times 0.93 for how fully 300 K excites the phonons, and times 0.92 for the rest: the current favours the states that scatter least, and the bands change within kT of the Fermi level. The rise with temperature and the value at 77 K are by Ziman's formula, which at 77 K lay 10 to 80% above the full Boltzmann equation in our tests.", "The wire is a square one along c, the best of three directions at right angles, whose walls scatter every electron diffusely. Wires in other directions may differ: in our two tests on cubic metals, they gave up to 7% more in NiAl, and about twice as much in ReO₃.", "The mean free path isn't scaled to the converged plasma energy, and its convergence with the mesh for the Fermi surface wasn't checked. With an eighth of the points on the mesh for the Fermi surface, the resistivity comes out 2% lower, and changes by up to 3% along single directions, and the wire's differs by 1%. The full mesh's density of states is within 3% of the converged one. The phonons' own mesh wasn't refined. At q = (0, 0, 0.5) and q = (0.5, 0, 0.5) in the reciprocal axes of the cell that is given, where a distortion would double the primitive cell, the phonons are merely interpolated, so an instability there could be missed."]}, "run_times": {"this_property": ["r²SCAN single point (18 atoms, 54 k-points): 9 s on 4 vCPUs (AMD EPYC).", "r²SCAN single point (18 atoms, 432 k-points): 12 s on 16 vCPUs (AMD EPYC).", "r²SCAN relaxation (18 atoms, 225 k-points, 4 steps): 12 s on 16 vCPUs (AMD EPYC).", "r²SCAN DFPT electron–phonon coupling with its ground state, Boltzmann resistivity and Eliashberg equations (18 atoms, 324 k-points, 12-point q-mesh, 6,144-point fine k- and q-mesh): 23 min on 60 vCPUs (Intel Xeon).", "Together these used 23 vCPU-hours."]}}